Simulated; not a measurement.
{"formula": "MnGa4", "space_group": "Im-3m", "property": "relaxed structure and ground state", "method": {"name": "r²SCAN+rVV10", "program": "dft", "in_general": "The crystal is relaxed with density functional theory in a plane-wave PAW code, using r²SCAN+rVV10, with spin. That is r²SCAN, a meta-GGA functional, with the nonlocal rVV10 term for dispersion forces. DFT starts from a learned potential's guess (PET-MAD or PET-OMat) where that lies near the starting structure, and from the starting structure too where the guess goes far. A few collinear magnetic orders are tried wherever a moment survives, and the relaxation keeps the starting symmetry unless such an order lowers it. All this is at 0 K, for perfectly ordered crystals, without zero-point energy, spin–orbit coupling or a Hubbard U.", "caveats": ["In our tests, without rVV10, r²SCAN made most magnetic metals' net moments too large, a few by over half. A weak moment can be several times too large, and even a large one may not be real."]}, "notes": ["In our tests, without rVV10, r²SCAN made most magnetic metals' net moments too large, a few by over half. A weak moment can be several times too large, and even a large one may not be real."], "values": {"volume_Å3_per_atom": 17.07, "density_g_per_cm3": 6.49, "formation_energy_eV_per_atom": -0.145, "cohesive_energy_eV_per_atom": 3.26, "band_gap_eV": 0.0, "magnetic_order": "antiferromagnetic", "net_spin_moment_μB_per_formula_unit": 0.0, "largest_atomic_spin_moment_μB": 1.85}, "structure": {"cell": {"a": 5.548}, "sites": [["Mn", "2a", 0, 0, 0], ["Ga", "8c", 0.25, 0.25, 0.25]], "relaxed_in": "r²SCAN+rVV10", "starting_structure": "a calculated one from the Materials Project", "before_relaxation": {"space_group": "Im-3m", "cell": {"a": 5.544}, "sites": [["Mn", "2a", 0, 0, 0], ["Ga", "8c", 0.25, 0.25, 0.25]]}}, "notes_on_the_results": {"notes": ["Relaxed MnGa₄: space group Im-3m, 5 atoms in the primitive cell, 17.07 Å³ per atom, 6.49 g/cm³", "Neighbours: Mn has 8 Ga at 2.40 Å [cube]. Ga has 2 Mn at 2.40 Å (180° apart) and 6 Ga at 2.77 Å.", "Formation energy: −0.145 eV per atom, from antiferromagnetic δ-Mn (space group Im-3m, lower in r²SCAN+rVV10 than its usual form) and α-Ga (space group Cmce).", "Magnetism: antiferromagnetic, with no net moment. Spins are opposed in all of the Mn–Mn pairs at 4.80 Å and in none at 5.55 Å. The spins form alternating (100) layers, 2.8 Å apart. The moments within atomic spheres, whose radii are about 0.4 of each atom's shortest bond and so grow with it, are Mn ±1.85 μB.", "This is the lowest state found from nine collinear starts. On the structure relaxed from parallel spins, rougher runs with fewer k-points give the states these energies in meV per Mn, by the share of Mn–Mn pairs that are opposed: this order (all at 4.79 Å and none at 5.53 Å), −138; parallel (1.1 μB on Mn), 0; half at 4.79 Å and 2/3 at 5.53 Å, +11.8; half at 4.79 Å and all at 5.53 Å (1.3 μB on Mn), +99. With each relaxed and with the full k-points, this state lies 139 meV per Mn below parallel spins. The list leaves out the state without moments, which lies at +154.", "Band gap (r²SCAN+rVV10): none, so it is a metal. The density of states at the Fermi level, averaged over about 0.1 eV, is 0.22 per eV per atom."]}, "run_times": {"this_calculation": ["r²SCAN+rVV10 single point, 11 runs: from 6 s (5 atoms, 8×8×8 k-mesh, light settings) to 15 s (10 atoms, 500 k-points, spin-polarised) on 4 vCPUs (Intel Xeon), summing to 1.7 min.", "r²SCAN+rVV10 single point, 3 runs (spin-polarised, light settings): from 8 s (20 atoms, 128 k-points) to 10 s (10 atoms, 256 k-points) on 16 vCPUs (Intel Xeon), summing to 28 s.", "r²SCAN+rVV10 relaxation, 2 runs (5 atoms, 8×8×8 k-mesh, spin-polarised, 4 steps): 11 to 15 s each on 4 vCPUs (Intel Xeon).", "r²SCAN+rVV10 relaxation, 2 runs (10 atoms, spin-polarised): 20 s (256 k-points, 5 steps) and 62 s (240 k-points, 6 steps) on 16 vCPUs (Intel Xeon).", "r²SCAN+rVV10 single point with band energies (10 atoms, 500 k-points, bands at 68 k-points, spin-polarised): 13 s on 16 vCPUs (Intel Xeon).", "Together these used 41 vCPU-minutes."]}}